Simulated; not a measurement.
{"formula": "Mg3Pt4Ga4", "space_group": "Immm", "property": "Bader charges", "method": {"name": "r²SCAN, with Bader's analysis of the density", "program": "our DFT code", "known_error": "In our tests on over 100 crystals, our DFT code's and VASP's mean charges of an element differed by 0.01 e in the median, and by about 0.3 e at most, in perchlorates, where our DFT code's match a calculation with all the electrons."}, "notes": ["Sites are numbered by element in the order of the structure's list, and are given only where an element's atoms differ by 0.05 e or more.", "A Bader charge is not an oxidation state: in a salt it's usually smaller, and in an alloy it also counts how the atoms share the space.", "Our own script averages the atoms' charges, and gives any maximum of the density on a bond between two like atoms of a non-metal or metalloid to those atoms.", "Electrons between the atoms, as in an electride, count as an atom's unless the density has a maximum there.", "The values leave out spin–orbit coupling."], "structure": {"cell": {"a": 3.192, "b": 8.098, "c": 14.269}, "sites": [["Mg", "2a", 0, 0, 0], ["Mg", "4j", 0.5, 0, 0.3983], ["Pt", "4h", 0, 0.2182, 0.5], ["Pt", "4i", 0, 0, 0.2418], ["Ga", "8l", 0, 0.2921, 0.3305]], "relaxed_in": "r²SCAN", "starting_structure": "a calculated one from the Alexandria database"}, "values": {"mean_charges_e": {"Mg": 1.62, "Pt": -1.71, "Ga": 0.49}, "charges_of_unlike_sites_e": {"Pt1": -1.91, "Pt2": -1.51}, "mean_basin_volumes_Å3": {"Mg": 5.9, "Pt": 27.2, "Ga": 14.5}}, "ground_state": {"method": "r²SCAN", "program": "our DFT code", "energy_above_hull_meV_per_atom": 70, "magnetic_order": "none"}, "run_times": {"this_property": ["Our DFT code, r²SCAN single point with Bader charges (11 atoms, 480 k-points): 40 s on 4 vCPUs (AMD EPYC)."]}}